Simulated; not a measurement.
{"formula": "BaLaGaS4", "space_group": "P2_1/m", "property": "infrared spectrum", "method": {"name": "r²SCAN+rVV10, from the harmonic vibrations at Γ and the Born charges, with the response to a field in r²SCAN", "program": "dft", "known_error": "In our tests of r²SCAN on 200 measured infrared and Raman lines of 41 crystals, half of the frequencies were within 1.6% and nine in ten within 7%, soft ones worst, but no intensity was compared with a measurement."}, "notes": ["By symmetry, the optical modes are 13Ag + 8Bg, seen in Raman spectra alone; and 7Au + 11Bu, seen in infrared spectra alone.", "Only a few kinds of bond are examined in naming a mode's motion, so it may also stretch others.", "The lines are at their harmonic, transverse frequencies, and a negative one is imaginary. Stability away from Γ wasn't calculated. Intensities are areas, averaged over directions and for a mole of the formula as it's written. A relative one has the largest as 100, and is null where symmetry forbids the line. Brackets give the direction of the field that is absorbed. Only the main shares of the kinetic energy are given.", "The remaining notes are on the crystal's structure and ground state.", "The gap in r²SCAN+rVV10 is typically 20 to 30% too narrow, by our tests."], "caution": "Some of these results are doubtful; see the notes after them.", "values": {"infrared_active_lines": 18, "strongest_line_cm-1": null, "as_calculated_for_the_unstable_structure": {"strongest_line_cm-1": 210, "its_intensity_km_per_mol": 419, "total_intensity_km_per_mol": 2598, "highest_polar_longitudinal_frequency_cm-1": 396, "lines": [{"frequency_cm-1": -55, "symmetry": "Au (∥ b)", "relative_intensity": 39, "raman_active": false, "kinetic_energy": "S 77%, La 21%"}, {"frequency_cm-1": 49, "symmetry": "Bg", "relative_intensity": null, "raman_active": true, "kinetic_energy": "La 52%, Ba 27%, S 21%"}, {"frequency_cm-1": 62, "symmetry": "Au (∥ b)", "relative_intensity": 5, "raman_active": false, "kinetic_energy": "Ba 68%, La 24%"}, {"frequency_cm-1": 66, "symmetry": "Ag", "relative_intensity": null, "raman_active": true, "kinetic_energy": "Ba 76%"}, {"frequency_cm-1": 72, "symmetry": "Bu (⊥ b)", "relative_intensity": 3, "raman_active": false, "kinetic_energy": "Ba 66%, La 26%"}, {"frequency_cm-1": 76, "symmetry": "Bg", "relative_intensity": null, "raman_active": true, "kinetic_energy": "Ba 61%, La 18%"}, {"frequency_cm-1": 83, "symmetry": "Ag", "relative_intensity": null, "raman_active": true, "kinetic_energy": "Ba 61%, La 30%"}, {"frequency_cm-1": 87, "symmetry": "Ag", "relative_intensity": null, "raman_active": true, "kinetic_energy": "La 49%, Ga 27%, S 19%"}, {"frequency_cm-1": 92, "symmetry": "Bg", "relative_intensity": null, "raman_active": true, "kinetic_energy": "Ga 48%, S 40%", "motion": "shifts GaS₄ groups"}, {"frequency_cm-1": 102, "symmetry": "Ag", "relative_intensity": null, "raman_active": true, "kinetic_energy": "La 49%, Ba 28%"}, {"frequency_cm-1": 109, "symmetry": "Au (∥ b)", "relative_intensity": 2, "raman_active": false, "kinetic_energy": "S 61%, Ga 24%"}, {"frequency_cm-1": 112, "symmetry": "Bg", "relative_intensity": null, "raman_active": true, "kinetic_energy": "S 85%", "motion": "turns GaS₄ groups"}, {"frequency_cm-1": 124, "symmetry": "Bu (⊥ b)", "relative_intensity": 44, "raman_active": false, "kinetic_energy": "Ba 68%, S 18%"}, {"frequency_cm-1": 128, "symmetry": "Ag", "relative_intensity": null, "raman_active": true, "kinetic_energy": "Ga 48%, S 26%, Ba 22%", "motion": "shifts GaS₄ groups"}, {"frequency_cm-1": 130, "symmetry": "Bu (⊥ b)", "relative_intensity": 12, "raman_active": false, "kinetic_energy": "Ga 45%, La 37%, S 15%"}, {"frequency_cm-1": 134, "symmetry": "Au (∥ b)", "relative_intensity": 1, "raman_active": false, "kinetic_energy": "S 71%, Ga 26%"}, {"frequency_cm-1": 145, "symmetry": "Bu (⊥ b)", "relative_intensity": 64, "raman_active": false, "kinetic_energy": "La 47%, S 25%, Ga 25%"}, {"frequency_cm-1": 149, "symmetry": "Ag", "relative_intensity": null, "raman_active": true, "kinetic_energy": "S 37%, La 36%, Ga 23%"}, {"frequency_cm-1": 154, "symmetry": "Bg", "relative_intensity": null, "raman_active": true, "kinetic_energy": "S 88%", "motion": "turns GaS₄ groups"}, {"frequency_cm-1": 172, "symmetry": "Ag", "relative_intensity": null, "raman_active": true, "kinetic_energy": "S 81%", "motion": "turns GaS₄ groups"}, {"frequency_cm-1": 175, "symmetry": "Au (∥ b)", "relative_intensity": 0, "raman_active": false, "kinetic_energy": "S 100%", "motion": "bends GaS₄ groups"}, {"frequency_cm-1": 177, "symmetry": "Bu (⊥ b)", "relative_intensity": 11, "raman_active": false, "kinetic_energy": "S 98%", "motion": "turns GaS₄ groups"}, {"frequency_cm-1": 186, "symmetry": "Au (∥ b)", "relative_intensity": 77, "raman_active": false, "kinetic_energy": "S 90%", "motion": "stretches La–S"}, {"frequency_cm-1": 191, "symmetry": "Bg", "relative_intensity": null, "raman_active": true, "kinetic_energy": "S 96%", "motion": "bends GaS₄ groups"}, {"frequency_cm-1": 200, "symmetry": "Bg", "relative_intensity": null, "raman_active": true, "kinetic_energy": "S 92%", "motion": "bends GaS₄ groups"}, {"frequency_cm-1": 210, "symmetry": "Bu (⊥ b)", "relative_intensity": 100, "raman_active": false, "kinetic_energy": "S 76%, Ga 22%", "motion": "bends GaS₄ groups"}, {"frequency_cm-1": 211, "symmetry": "Ag", "relative_intensity": null, "raman_active": true, "kinetic_energy": "S 94%", "motion": "bends GaS₄ groups"}, {"frequency_cm-1": 228, "symmetry": "Bu (⊥ b)", "relative_intensity": 61, "raman_active": false, "kinetic_energy": "S 76%, La 16%", "motion": "bends GaS₄ groups"}, {"frequency_cm-1": 244, "symmetry": "Ag", "relative_intensity": null, "raman_active": true, "kinetic_energy": "S 85%", "motion": "bends GaS₄ groups"}, {"frequency_cm-1": 256, "symmetry": "Ag", "relative_intensity": null, "raman_active": true, "kinetic_energy": "S 88%", "motion": "bends GaS₄ groups"}, {"frequency_cm-1": 270, "symmetry": "Bu (⊥ b)", "relative_intensity": 22, "raman_active": false, "kinetic_energy": "S 90%", "motion": "bends GaS₄ groups"}, {"frequency_cm-1": 340, "symmetry": "Au (∥ b)", "relative_intensity": 55, "raman_active": false, "kinetic_energy": "S 69%, Ga 31%", "motion": "stretches Ga–S antisymmetrically"}, {"frequency_cm-1": 341, "symmetry": "Bg", "relative_intensity": null, "raman_active": true, "kinetic_energy": "S 68%, Ga 31%", "motion": "stretches Ga–S antisymmetrically"}, {"frequency_cm-1": 354, "symmetry": "Bu (⊥ b)", "relative_intensity": 62, "raman_active": false, "kinetic_energy": "S 80%, Ga 20%", "motion": "stretches Ga–S"}, {"frequency_cm-1": 357, "symmetry": "Ag", "relative_intensity": null, "raman_active": true, "kinetic_energy": "S 87%", "motion": "stretches Ga–S"}, {"frequency_cm-1": 361, "symmetry": "Ag", "relative_intensity": null, "raman_active": true, "kinetic_energy": "S 79%, Ga 20%", "motion": "stretches Ga–S antisymmetrically"}, {"frequency_cm-1": 366, "symmetry": "Bu (⊥ b)", "relative_intensity": 40, "raman_active": false, "kinetic_energy": "S 86%", "motion": "stretches Ga–S"}, {"frequency_cm-1": 378, "symmetry": "Ag", "relative_intensity": null, "raman_active": true, "kinetic_energy": "S 77%, Ga 23%", "motion": "stretches Ga–S antisymmetrically"}, {"frequency_cm-1": 385, "symmetry": "Bu (⊥ b)", "relative_intensity": 21, "raman_active": false, "kinetic_energy": "S 77%, Ga 22%", "motion": "stretches Ga–S antisymmetrically"}]}}, "structure": {"cell": {"a": 6.636, "b": 6.661, "c": 8.529, "beta": 108.08}, "sites": [["Ba", "2e", 0.2369, 0.25, 0.4342], ["La", "2e", 0.2712, 0.25, 0.9452], ["Ga", "2e", 0.723, 0.25, 0.8125], ["S", "2e", 0.9171, 0.25, 0.6379], ["S", "2e", 0.9212, 0.25, 0.0805], ["S", "4f", 0.4923, 0.5087, 0.7655]], "relaxed_in": "r²SCAN+rVV10", "starting_structure": "a calculated one from the Alexandria database"}, "ground_state": {"method": "r²SCAN+rVV10", "program": "dft", "energy_above_hull_meV_per_atom": 4, "magnetic_order": "none"}, "notes_on_the_results": {"notes": ["No line or strength counts as a value, since the structure is unstable.", "The Born charges, as means over directions and each element's atoms, are 2.94 for Ba, 3.82 for La, 2.20 for Ga and −2.24 for S. A line's dipole needn't follow from the mean Born charges, since their principal values run from 2.52 to 3.78 for Ba, from 3.18 to 4.55 for La and from −2.92 to −1.66 for S.", "An imaginary frequency means that in r²SCAN+rVV10 the crystal would distort along that vibration. Moving the atoms along the vibration at 55i cm⁻¹ would lower the space group to P2_1."]}, "run_times": {"this_property": ["r²SCAN+rVV10 finite-difference Γ-point phonons with their ground state (14 atoms, 48 k-points): 61 s on 16 vCPUs (AMD EPYC).", "r²SCAN DFPT permittivity and Born charges with their ground state (14 atoms, 48 k-points, further k-points of its own for the field's response): 49 s on 16 vCPUs (AMD EPYC).", "Together these used 29 vCPU-minutes."]}}